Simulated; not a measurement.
{"formula": "InWO2", "space_group": "C2/m", "property": "magnetic moments under pressure", "method": {"name": "r²SCAN+U (U = 3 eV on W), from cells of slightly less and more volume with the shape and atoms relaxed, at 0 K", "program": "dft", "known_error": "In our tests of r²SCAN on three strongly magnetic metals, the net moment's fall with pressure was within 12% of the measured one in two of them, but three times too small in YFe₂, and in 29 crystals whose d ln m/d ln V was 1 or more, another meta-GGA found no magnetic order in half, and typically differed by a factor of two in the rest."}, "notes": ["The values leave out spin–orbit coupling.", "The remaining notes are on the crystal's structure and ground state.", "The magnetic orders were compared without spin–orbit coupling, which is strong on W, and can change which is lowest.", "r²SCAN+U can choose the wrong magnetic order, or give one to a crystal that really has none."], "caution": "The crystal's structure or ground state is in some doubt; see the notes after the results.", "structure": {"cell": {"a": 5.269, "b": 3.319, "c": 6.947, "beta": 103.09}, "sites": [["In", "2a", 0, 0, 0], ["W", "2d", 0, 0.5, 0.5], ["O", "4i", 0.1034, 0, 0.3409]], "relaxed_in": "r²SCAN+U (U = 3 eV on W)", "starting_structure": "a calculated one from the Alexandria database"}, "values": {"log_moment_slope_with_log_volume": 0.25, "hydrostatic_bulk_modulus_GPa": 85.5}, "ground_state": {"method": "r²SCAN+U", "program": "dft", "energy_above_hull_meV_per_atom": 268, "magnetic_order": "antiferromagnetic"}, "notes_on_the_results": {"notes": ["With 2% less and more volume (steps of 0.02 in ln V), and the shape and atoms relaxed, in the same magnetic order, the pressure changes by +1.73 and −1.69 GPa, which is a bulk modulus of 85.5 GPa. Each 1% of volume changes a by 0.62%, b by 0.28% and c by 0.17%, and the angles too.", "The integral of the spin density's size, which is 0.66 μB per atom, changes by −0.57% when squeezed and by +0.42% when stretched, so d ln m/d ln V is 0.25.", "The remaining notes are on the crystal's structure and ground state.", "The crystal's relaxation began in space group R-3m with 4 atoms in the primitive cell, and didn't keep that symmetry.", "The lowest calculated mixture of competing phases rests on the fitted energy of W, with which that metal's compounds are usually off by 0.1 eV for each of its atoms, and seldom by over 0.3. Alloys and other metal-rich compounds of W are left out in r²SCAN+U, and one of them might lower the mixture.", "Against the structure on which the magnetic orders were first compared, the lowest one's relaxation strains the crystal by up to 7.5% and shifts atoms by up to 0.12 Å.", "A U works against bonds between atoms of Mo or W, and favours moments in their place. In this crystal, atoms of Mo or W have moments, and their polyhedra share edges or faces. Not all such neighbours really bond. But if these do, their moments, their couplings and the gap may be false, and a form with shorter bonds may be more stable. An oxide may also seem much more stable than it is: of 36 with such moments, the U lowered the energy above the hull in 28, and by over 100 meV per atom in 11.", "The crystal comes out as a metal with its U, which suits insulators: a U favours moments, and an order of charges or orbitals that would open a gap can be missed."]}, "run_times": {"this_property": ["r²SCAN+U relaxation in a fixed cell, 9 runs (8 atoms, 770 k-points, spin-polarised): from 20 s to 34 s (both of those: 1 step) on 16 vCPUs, summing to 4.2 min."]}}